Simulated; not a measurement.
{"step": "CH2CH2CO* + O* → CHCH2CO* + OH*", "face": "Ir(100)", "about": "Part of a network of reactions for the thermal atomic layer deposition of Ir on itself. The slab was cut from the crystal at rev-vdW-DF2's lattice (a = 3.859 Å), and is 7.7 Å thick, with its lowest 60% of atoms held. In rev-vdW-DF2 its surface energy is 22% above that of the lowest face that was tried, (111). In rev-vdW-DF2's tests of this slab with Cl, CO and an adatom, a finer k-mesh than the energies' moved an energy of adsorption by up to 0.009 eV (0.5%), a wider cell (where the site was the same) by 0.02 eV (0.9%), and more held layers by 0.06 eV (3.3%), where the percentages are of those energies' mean size. This face is as it was cut. A real clean Ir(100) takes on a denser, nearly hexagonal top layer, which many adsorbates undo, and which wasn't calculated.", "method": "Plane-wave PAW DFT in our DFT code. rev-vdW-DF2 made the structures and vibrations, from starts that learned potentials proposed, and r²SCAN+rVV10, optB88-vdW and RPBE are single points on those structures. optB88-vdW is close kin to rev-vdW-DF2, so their agreement shows little, and RPBE has no dispersion, so it binds large fragments too weakly. A star marks what is adsorbed. Each fragment is alone in its cell on a clean face, where a film that grows is crowded and rough. Energies are electronic, with no zero-point energy unless they say so. The slab is Ir80, with its lowest 48 atoms held, in a cell of 1.19 nm² by 25 Å, with a dipole correction. Its k-mesh is 2×2 shifted for structures and 3×3 shifted for energies, which are extrapolated from a Gaussian smearing of 0.2 eV. Each energy had a search for lower electronic states. rev-vdW-DF2's also tested for a magnet, and the other methods have spin only where it found one. Wavenumbers are with the slab held still, so by the reduced mass the stretch of a bond to one of its atoms is too low, by up to about half where that atom is much the lighter. Reactants and products are each at their lowest found, and apart, from runs that aren't among those timed here. Atoms count as bonded within 1.22 times the sum of their covalent radii plus 0.1 Å, and hollows of different stacking aren't told apart.", "search": "The learned potential PET-MAD began 18 scans and 40 guesses with the bonds half made, and refined the lowest, which it also tried at 24 other places. Another learned potential climbed from 32 copies of the lowest tops. DFT tried 4 of the lowest paths, and a lower one may exist. Moves between sites and conformers are taken to be faster than the step. One calculator jumped between all these structures, which is the likely cause of any warning on its trajectory's energy.", "known_errors": ["Against 15 barriers of small molecules on Ru, Rh, Ir and NiAl, derived from measurements (three are those of functionals that match molecular beams, one of them RPBE), the mean absolute error was 0.41 eV (46% of the mean size) in rev-vdW-DF2, 0.50 (55%) in r²SCAN+rVV10, 0.35 (39%) in optB88-vdW and 0.16 (18%) in RPBE. On average rev-vdW-DF2 put the 7 from the gas 0.56 eV (77%) too low, the 5 splittings on the surface 0.29 eV (31%) too low and the 3 recombinations 0.28 eV (22%) too high. In rev-vdW-DF2, 29 differences between them of over 0.2 eV (0.87 on average) were 58% off, and 86% had the right sign. So rev-vdW-DF2 missed our pass mark (0.2 eV and 25%, with differences under 50% off and 85% right in sign). RPBE met it. Trends between faces are barely tested. No measured case had a halogen, a precursor or a large ligand, or was on Mo or a silicide.", "A random 162 steps were searched again on PET-MAD alone, about three times as hard and from another seed. In rev-vdW-DF2 its top was over 0.1 eV lower (about 14% of a typical barrier) in 24, and that much higher in 11. Only 10 of the lower ones were converged saddles that lead to the products, and those were at most 0.5 eV lower.", "As a test of the program alone, VASP made r²SCAN+rVV10 single points on the same structures for 1099 steps of smaller fragments without spin. Its barriers differed from our DFT code's by a mean 0.004 eV (0.6% of their mean size), and by at most 0.03."], "outcome": "The top is a saddle that was converged on DFT's forces, with a negative curvature along its mode. DFT relaxations from its two sides gave the structures before and after it. Those could stop at 0.05 eV/Å, so either may be a shelf and no true minimum.", "top_above_the_reactants_eV": {"rev-vdW-DF2": 0.98, "r²SCAN+rVV10": 0.94, "optB88-vdW": 1.12, "RPBE": 1.17, "range": "0.23 eV, 22% of their mean size (0.18 eV without RPBE)"}, "reaction_energy_eV": {"rev-vdW-DF2": -0.27, "r²SCAN+rVV10": -0.31, "optB88-vdW": -0.21, "RPBE": -0.31, "range": "0.10 eV, 36% of their mean size (0.10 eV without RPBE)", "signs": "agree"}, "rates": {"about": "By transition-state theory, at kT/h over the highest in free energy of the top and the two sides, with no tunnelling, diffusion or count of equivalent paths. Where two fragments meet, a constant is per site, and is to be multiplied by both coverages. The adsorbate's atoms vibrate harmonically on a rigid slab, with imaginary modes and those under 50 cm⁻¹ raised to that, which understates the entropy of what is loosely bound.", "°C": [200, 300, 400], "forward": {"rev-vdW-DF2_zero_point_change_to_the_top_eV": -0.2, "rev-vdW-DF2_prefactor_over_the_top_at_300_°C_per_s": "2.6e+12", "log10_rate_constant_per_s": {"rev-vdW-DF2": [4.1, 5.6, 6.7], "r²SCAN+rVV10": [4.6, 6.0, 7.0], "optB88-vdW": [2.6, 4.4, 5.6], "RPBE": [2.1, 3.9, 5.2], "range": [2.5, 2.1, 1.8], "range_without_RPBE": [2.0, 1.6, 1.4]}}, "backward": {"rev-vdW-DF2_zero_point_change_to_the_top_eV": -0.17, "rev-vdW-DF2_prefactor_over_the_top_at_300_°C_per_s": "9.3e+11", "log10_rate_constant_per_s": {"rev-vdW-DF2": [0.6, 2.5, 3.9], "r²SCAN+rVV10": [0.5, 2.5, 3.9], "optB88-vdW": [-0.4, 1.8, 3.3], "RPBE": [-1.9, 0.5, 2.2], "range": [2.5, 2.0, 1.7], "range_without_RPBE": [1.0, 0.7, 0.6]}}}, "in_rev-vdW-DF2": {"apart": {"CH2CH2CO*": "C to 1 Ir (×2); O to 1 Ir", "O*": "O to 2 Ir", "CHCH2CO*": "C to 2 Ir; C to 1 Ir", "OH*": "O to 2 Ir"}, "along_the_path": {"before": {"eV_against_the_top_on_the_structures_mesh": -0.97, "parting_C1–H3_Å": 1.1, "forming_H3–O9_Å": 3.28, "bonded": "C to 1 Ir (×2); O to 1 Ir; O to 2 Ir"}, "top": {"eV_against_the_top_on_the_structures_mesh": 0.0, "parting_C1–H3_Å": 1.39, "forming_H3–O9_Å": 1.23, "bonded": "C to 2 Ir; H to 1 Ir; C to 1 Ir; O to 1 Ir; O to 2 Ir"}, "after": {"eV_against_the_top_on_the_structures_mesh": -1.03, "parting_C1–H3_Å": 2.46, "forming_H3–O9_Å": 0.98, "bonded": "C to 2 Ir (×2); O to 1 Ir; O to 2 Ir"}}, "at_the_top": {"bonds_to_the_slab_Å": {"C1–Ir(s)": [2.02, 2.34], "H2–Ir(s)": [1.84], "C7–Ir(s)": [2.01], "O8–Ir(s)": [2.12], "O9–Ir(s)": [2.02, 2.04]}, "own_bonds_Å": {"C1–H2": 1.21, "C1–H3": 1.39, "C1–C4": 1.53, "C4–H5": 1.1, "C4–H6": 1.1, "C4–C7": 1.53, "C7–O8": 1.28, "H3–O9": 1.23}, "bader_charge_e": -1.05, "bader_charges_e": {"C1": -0.4, "H2": 0.04, "H3": 0.42, "C4": 0.04, "H5": 0.06, "H6": 0.04, "C7": 0.63, "O8": -1.03, "O9": -0.85}, "work_function_eV": {"clean": 5.81, "with_it": 5.37}, "d_band_centre_of_the_bonded_atoms_when_clean_eV": -2.02, "largest_move_of_a_slab_atom_Å": 0.13, "wavenumbers_cm-1": "1419i 107 195 237 306 320 349 368 438 497 516 583 621 718 887 931 994 1092 1155 1190 1293 1334 1395 1406 1954 2939 3018", "structure_Å": "C1 0.00 0.00 1.69; H2 -0.17 1.19 1.81; H3 -1.38 0.01 1.89; C4 1.14 -0.38 2.63; H5 1.07 -1.45 2.88; H6 1.17 0.22 3.56; C7 2.40 -0.10 1.80; O8 2.97 1.00 2.06; O9 -2.53 0.19 1.51; Ir(s) 0.04 -1.14 0.03; Ir(s) 0.09 1.66 0.05; Ir(s) 2.78 -1.14 0.12; Ir(s) 2.84 1.70 0.06; Ir(s) -2.70 -1.21 0.06; Ir(s) -2.67 1.65 0.09"}}, "run_times": ["a search for a fragment's poses with the learned potential PET-MAD (88 atoms): 661 s on 16 vCPUs (AMD EPYC).", "a search for a step's saddles with the learned potential PET-MAD (89 atoms): 1,141 s on 16 vCPUs (Intel Xeon).", "rev-vdW-DF2 search for a saddle and its ends in our DFT code, with the learned potential PET-MAD choosing the steps, 2 runs (89 atoms): 843 to 3,795 s each on 16 vCPUs (AMD EPYC, Intel Xeon).", "rev-vdW-DF2 relaxation of a slab in our DFT code (80 atoms): 58 s on 16 vCPUs (Intel Xeon).", "rev-vdW-DF2 single point on a slab in our DFT code, with a search for lower electronic states, 3 runs (80 to 89 atoms): 29 to 1,374 s each on 16 vCPUs (AMD EPYC, Intel Xeon).", "r²SCAN+rVV10 single point on a slab in our DFT code, with a search for lower electronic states, 2 runs (80 to 89 atoms): 193 to 378 s each on 16 vCPUs (AMD EPYC).", "optB88-vdW single point on a slab in our DFT code, with a search for lower electronic states, 2 runs (80 to 89 atoms): 49 to 176 s each on 16 vCPUs (AMD EPYC, Intel Xeon).", "RPBE single point on a slab in our DFT code, with a search for lower electronic states, 2 runs (80 to 89 atoms): 56 to 118 s each on 16 vCPUs (AMD EPYC, Intel Xeon).", "searches for saddles and their ends with a learned potential, and not DFT (89 atoms): 17 s on one shared H100.", "rev-vdW-DF2 force constants of an adsorbate by finite differences in our DFT code, 2 runs (89 atoms): 900 to 941 s each on 16 vCPUs (Intel Xeon)."]}